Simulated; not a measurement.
{"series": "The ions of TiF2X, in the gas", "what_changes": "the ligand X", "about": "These values are gathered from the members' own records, and the series may have further members that aren't given here. A pair of members is compared in the methods that have both. The methods disagree on it if two put it in opposite orders, each by more than any stated margin, and it's otherwise too close to tell if one is within that margin. Signs are counted likewise. A percentage is null where the mean size is within the margin. Agreement between methods doesn't show that they're right.", "quantities": [{"quantity": "the vertical ionisation energy, in eV", "methods_and_checks": ["Single points in PySCF, in a triple-zeta basis with diffuse functions (quadruple zeta for CCSD(T)), on ωB97X-D3(BJ) structures, with a shared spin–orbit shift and, unless the value is vertical, zero-point energy. A member may never have been made. The check that follows covers only the members that are marked as within it. On 24 measured vertical ionisation energies of transition metals' compounds (d⁰ and d¹⁰ halides and oxides, metallocenes and two carbonyls), ωB97M-V is off by a mean of 0.22 eV (2.3%), which passes the limit of 5% that was set beforehand, as do its trends."], "members": [{"member": "TiCpF2 (X = Cp)", "ωB97M-V": 7.98, "PBE0-D3(BJ)": 7.87, "r²SCAN-D4": 7.62, "B2GP-PLYP-D3(BJ)": 7.71, "CCSD(T)": 7.81}, {"member": "TiHF2 (X = H)", "ωB97M-V": 9.46, "PBE0-D3(BJ)": 9.41, "r²SCAN-D4": 9.12, "B2GP-PLYP-D3(BJ)": 9.4, "CCSD(T)": 9.36}, {"member": "TiMeF2 (X = Me)", "ωB97M-V": 8.87, "PBE0-D3(BJ)": 8.78, "r²SCAN-D4": 8.49, "B2GP-PLYP-D3(BJ)": 8.78, "CCSD(T)": 8.8}, {"member": "TiF3 (X = F)", "note": "It's within the check. CCSD(T) is unsure, since its triples move it by 0.66 eV for this value.", "ωB97M-V": 9.87, "PBE0-D3(BJ)": 9.79, "r²SCAN-D4": 9.41, "B2GP-PLYP-D3(BJ)": 9.7, "CCSD(T)": 9.76}, {"member": "TiF2Cl (X = Cl)", "note": "It's within the check. CCSD(T) is unsure, since its triples move it by 0.72 eV for this value.", "ωB97M-V": 9.73, "PBE0-D3(BJ)": 9.59, "r²SCAN-D4": 9.21, "B2GP-PLYP-D3(BJ)": 9.46, "CCSD(T)": 9.54}, {"member": "TiF2(NH2) (X = NH2, amido)", "note": "CCSD(T) is unsure, since its triples move it by 0.61 eV for this value.", "ωB97M-V": 8.49, "PBE0-D3(BJ)": 8.41, "r²SCAN-D4": 8.09, "B2GP-PLYP-D3(BJ)": 8.23, "CCSD(T)": 8.28}, {"member": "TiF2(NMe2) (X = NMe2, dimethylamido)", "note": "In the reference determinant of CCSD(T), TiF2(NMe2)⁺ at the neutral's structure is a mixture of spins (⟨S²⟩ is 0.53, against 0.00 for a pure singlet), which makes CCSD(T) less sure.", "ωB97M-V": 7.82, "PBE0-D3(BJ)": 7.7, "r²SCAN-D4": 7.41, "B2GP-PLYP-D3(BJ)": 7.46, "CCSD(T)": 7.8}, {"member": "TiF2(OH) (X = OH, hydroxo)", "note": "CCSD(T) is unsure, since its triples move it by 0.63 eV for this value.", "ωB97M-V": 9.09, "PBE0-D3(BJ)": 9.01, "r²SCAN-D4": 8.66, "B2GP-PLYP-D3(BJ)": 8.89, "CCSD(T)": 8.96}], "agreement": {"margin": 0.05, "all methods": {"on_each_member's_sign": {"agree": 8, "disagree": 0}, "on_each_pair's_order": {"agree": 27, "disagree": 0, "too_close_to_tell": 1}}, "PBE0-D3(BJ) against ωB97M-V": {"on_each_member's_sign": {"agree": 8, "disagree": 0}, "on_each_pair's_order": {"agree": 28, "disagree": 0}, "mean_difference": -0.0938, "mean_absolute_difference_as_percent_of_the_mean_size": 1.1, "mean_absolute_difference_in_changes_between_members_as_percent_of_their_mean_size": 3.5}, "r²SCAN-D4 against ωB97M-V": {"on_each_member's_sign": {"agree": 8, "disagree": 0}, "on_each_pair's_order": {"agree": 28, "disagree": 0}, "mean_difference": -0.412, "mean_absolute_difference_as_percent_of_the_mean_size": 4.6, "mean_absolute_difference_in_changes_between_members_as_percent_of_their_mean_size": 7.3}, "B2GP-PLYP-D3(BJ) against ωB97M-V": {"on_each_member's_sign": {"agree": 8, "disagree": 0}, "on_each_pair's_order": {"agree": 28, "disagree": 0}, "mean_difference": -0.21, "mean_absolute_difference_as_percent_of_the_mean_size": 2.4, "mean_absolute_difference_in_changes_between_members_as_percent_of_their_mean_size": 12.8}, "CCSD(T) against ωB97M-V": {"on_each_member's_sign": {"agree": 8, "disagree": 0}, "on_each_pair's_order": {"agree": 27, "disagree": 0, "too_close_to_tell": 1}, "mean_difference": -0.125, "mean_absolute_difference_as_percent_of_the_mean_size": 1.4, "mean_absolute_difference_in_changes_between_members_as_percent_of_their_mean_size": 8.2}}}, {"quantity": "the adiabatic ionisation energy, in eV", "methods_and_checks": ["Single points in PySCF, in a triple-zeta basis with diffuse functions (quadruple zeta for CCSD(T)), on ωB97X-D3(BJ) structures, with a shared spin–orbit shift and, unless the value is vertical, zero-point energy. A member may never have been made. Each ion has the lowest form that any start reached. Other isomers weren't searched for, and may lie lower. The check that follows covers only the members that are marked as within it. On 23 measured adiabatic ionisation energies of transition metals' compounds (small oxides, carbonyls, Cp compounds and three monofluorides), ωB97M-V is off by a mean of 0.22 eV (2.9%), which passes the limit of 5% that was set beforehand, as do its trends."], "members": [{"member": "TiCpF2 (X = Cp)", "ωB97M-V": 7.84, "PBE0-D3(BJ)": 7.72, "r²SCAN-D4": 7.52, "B2GP-PLYP-D3(BJ)": 7.62, "CCSD(T)": 7.7}, {"member": "TiHF2 (X = H)", "ωB97M-V": 9.05, "PBE0-D3(BJ)": 8.98, "r²SCAN-D4": 8.72, "B2GP-PLYP-D3(BJ)": 8.99, "CCSD(T)": 8.96}, {"member": "TiMeF2 (X = Me)", "ωB97M-V": 8.43, "PBE0-D3(BJ)": 8.33, "r²SCAN-D4": 8.06, "B2GP-PLYP-D3(BJ)": 8.36, "CCSD(T)": 8.36}, {"member": "TiF3 (X = F)", "ωB97M-V": 9.47, "PBE0-D3(BJ)": 9.37, "r²SCAN-D4": 9.05, "B2GP-PLYP-D3(BJ)": 9.36, "CCSD(T)": 9.4}, {"member": "TiF2Cl (X = Cl)", "note": "CCSD(T) is unsure, since its triples move it by 0.60 eV for this value.", "ωB97M-V": 9.39, "PBE0-D3(BJ)": 9.25, "r²SCAN-D4": 8.92, "B2GP-PLYP-D3(BJ)": 9.19, "CCSD(T)": 9.25}, {"member": "TiF2(NH2) (X = NH2, amido)", "ωB97M-V": 8.22, "PBE0-D3(BJ)": 8.12, "r²SCAN-D4": 7.88, "B2GP-PLYP-D3(BJ)": 8.05, "CCSD(T)": 8.11}, {"member": "TiF2(NMe2) (X = NMe2, dimethylamido)", "ωB97M-V": 7.59, "PBE0-D3(BJ)": 7.48, "r²SCAN-D4": 7.27, "B2GP-PLYP-D3(BJ)": 7.32, "CCSD(T)": 7.41}, {"member": "TiF2(OH) (X = OH, hydroxo)", "ωB97M-V": 8.72, "PBE0-D3(BJ)": 8.61, "r²SCAN-D4": 8.32, "B2GP-PLYP-D3(BJ)": 8.58, "CCSD(T)": 8.64}], "agreement": {"margin": 0.05, "all methods": {"on_each_member's_sign": {"agree": 8, "disagree": 0}, "on_each_pair's_order": {"agree": 28, "disagree": 0}}, "PBE0-D3(BJ) against ωB97M-V": {"on_each_member's_sign": {"agree": 8, "disagree": 0}, "on_each_pair's_order": {"agree": 28, "disagree": 0}, "mean_difference": -0.106, "mean_absolute_difference_as_percent_of_the_mean_size": 1.2, "mean_absolute_difference_in_changes_between_members_as_percent_of_their_mean_size": 2.7}, "r²SCAN-D4 against ωB97M-V": {"on_each_member's_sign": {"agree": 8, "disagree": 0}, "on_each_pair's_order": {"agree": 28, "disagree": 0}, "mean_difference": -0.371, "mean_absolute_difference_as_percent_of_the_mean_size": 4.3, "mean_absolute_difference_in_changes_between_members_as_percent_of_their_mean_size": 7.6}, "B2GP-PLYP-D3(BJ) against ωB97M-V": {"on_each_member's_sign": {"agree": 8, "disagree": 0}, "on_each_pair's_order": {"agree": 28, "disagree": 0}, "mean_difference": -0.155, "mean_absolute_difference_as_percent_of_the_mean_size": 1.8, "mean_absolute_difference_in_changes_between_members_as_percent_of_their_mean_size": 10.6}, "CCSD(T) against ωB97M-V": {"on_each_member's_sign": {"agree": 8, "disagree": 0}, "on_each_pair's_order": {"agree": 28, "disagree": 0}, "mean_difference": -0.11, "mean_absolute_difference_as_percent_of_the_mean_size": 1.3, "mean_absolute_difference_in_changes_between_members_as_percent_of_their_mean_size": 5.6}}}, {"quantity": "the adiabatic electron affinity, in eV", "methods_and_checks": ["Single points in PySCF, in a triple-zeta basis with diffuse functions (quadruple zeta for CCSD(T)), on ωB97X-D3(BJ) structures, with a shared spin–orbit shift and, unless the value is vertical, zero-point energy. A member may never have been made. Each ion has the lowest form that any start reached. Other isomers weren't searched for, and may lie lower. The check that follows covers only the members that are marked as within it. On 36 measured adiabatic electron affinities of transition metals' compounds (mostly oxides and carbonyls, with only two halides), ωB97M-V is off by a mean of 0.20 eV (9.8%), which passes the limit of 12% that was set beforehand, as do its trends."], "members": [{"member": "TiCpF2 (X = Cp)", "note": "The singlet of TiCpF2⁻ lies too close to its triplet to be sure of its spin.", "ωB97M-V": 0.6, "PBE0-D3(BJ)": 0.57, "r²SCAN-D4": 0.53, "B2GP-PLYP-D3(BJ)": 0.49, "CCSD(T)": 0.48}, {"member": "TiHF2 (X = H)", "ωB97M-V": 1.14, "PBE0-D3(BJ)": 1.15, "r²SCAN-D4": 1.06, "B2GP-PLYP-D3(BJ)": 1.06, "CCSD(T)": 1.07}, {"member": "TiMeF2 (X = Me)", "note": "The singlet of TiMeF2⁻ lies too close to its triplet to be sure of its spin.", "ωB97M-V": 0.85, "PBE0-D3(BJ)": 0.85, "r²SCAN-D4": 0.73, "B2GP-PLYP-D3(BJ)": 0.8, "CCSD(T)": 0.8}, {"member": "TiF3 (X = F)", "note": "In the reference determinant of CCSD(T), TiF3⁻ is a mixture of spins (⟨S²⟩ is 0.57, against 0.00 for a pure singlet), which makes CCSD(T) less sure.", "ωB97M-V": 1.07, "PBE0-D3(BJ)": 0.89, "r²SCAN-D4": 0.86, "B2GP-PLYP-D3(BJ)": 0.92, "CCSD(T)": 0.98}, {"member": "TiF2Cl (X = Cl)", "note": "The singlet of TiF2Cl⁻ lies too close to its triplet to be sure of its spin.", "ωB97M-V": 1.45, "PBE0-D3(BJ)": 1.41, "r²SCAN-D4": 1.24, "B2GP-PLYP-D3(BJ)": 1.38, "CCSD(T)": 1.33}, {"member": "TiF2(NH2) (X = NH2, amido)", "note": "The methods disagree on the spin of TiF2(NH2)⁻: the triplet is lower in PBE0-D3(BJ) and B2GP-PLYP-D3(BJ), by up to 0.12 eV. The relaxed TiF2(NH2)⁻ is taken as the singlet in every method. In ωB97M-V, TiF2(NH2)⁻ is a mixture of spins (⟨S²⟩ is 0.35, against 0.00 for a pure singlet), and no energy is corrected for that.", "ωB97M-V": 0.53, "B2GP-PLYP-D3(BJ)": 0.39, "CCSD(T)": 0.48}, {"member": "TiF2(NMe2) (X = NMe2, dimethylamido)", "note": "The methods disagree on the spin of TiF2(NMe2)⁻: in CCSD(T) the singlet, at the neutral's structure, is 0.12 eV below the relaxed triplet that is given, in electronic energy. In CCSD(T) the vertical affinity is above the adiabatic one, by up to 0.12 eV in electronic energy, which a method's own lowest structures and states couldn't give. These are single points on ωB97X-D3(BJ)'s, so at least one of the two values is poor there. The singlet of TiF2(NMe2)⁻ lies too close to its triplet to be sure of its spin.", "ωB97M-V": 0.51, "PBE0-D3(BJ)": 0.51, "r²SCAN-D4": 0.36, "B2GP-PLYP-D3(BJ)": 0.43}, {"member": "TiF2(OH) (X = OH, hydroxo)", "note": "In the reference determinant of CCSD(T), TiF2(OH)⁻ is a mixture of spins (⟨S²⟩ is 0.56, against 0.00 for a pure singlet), which makes CCSD(T) less sure.", "ωB97M-V": 0.7, "PBE0-D3(BJ)": 0.56, "r²SCAN-D4": 0.58, "B2GP-PLYP-D3(BJ)": 0.58, "CCSD(T)": 0.65}]}, {"quantity": "the peak of the total cross section for ionisation by electrons, in Å²", "methods_and_checks": ["The binary-encounter-Bethe (BEB) model, on PySCF's Hartree–Fock orbitals with its threshold moved to DFT's ionisation energy, or on G₀W₀'s levels from ωB97X-D3(BJ). Both have core potentials beyond Ne. On 1 measured peak cross section of a transition metal's compound, BEB on Hartree–Fock's levels is off by 0.30 Å² (2.0%), but that is too few to judge."], "members": [{"member": "TiCpF2 (X = Cp)", "BEB on Hartree–Fock's levels": 14.8, "BEB on G₀W₀'s levels": 16.9}, {"member": "TiHF2 (X = H)", "BEB on Hartree–Fock's levels": 5.51, "BEB on G₀W₀'s levels": 6.37}, {"member": "TiMeF2 (X = Me)", "BEB on Hartree–Fock's levels": 7.97, "BEB on G₀W₀'s levels": 9.13}, {"member": "TiF3 (X = F)", "BEB on Hartree–Fock's levels": 5.73, "BEB on G₀W₀'s levels": 6.9}, {"member": "TiF2Cl (X = Cl)", "BEB on Hartree–Fock's levels": 7.67, "BEB on G₀W₀'s levels": 8.91}, {"member": "TiF2(NH2) (X = NH2, amido)", "BEB on Hartree–Fock's levels": 7.41, "BEB on G₀W₀'s levels": 8.69}, {"member": "TiF2(NMe2) (X = NMe2, dimethylamido)", "BEB on Hartree–Fock's levels": 12.2, "BEB on G₀W₀'s levels": 14.1}, {"member": "TiF2(OH) (X = OH, hydroxo)", "BEB on Hartree–Fock's levels": 6.63, "BEB on G₀W₀'s levels": 7.91}], "agreement": {"BEB on G₀W₀'s levels against BEB on Hartree–Fock's levels": {"on_each_member's_sign": {"agree": 8, "disagree": 0}, "on_each_pair's_order": {"agree": 28, "disagree": 0}, "mean_difference": 1.37, "mean_absolute_difference_as_percent_of_the_mean_size": 16.2, "mean_absolute_difference_in_changes_between_members_as_percent_of_their_mean_size": 12.5}}}, {"quantity": "the mean static electronic polarisability, in Å³", "methods_and_checks": ["ωB97M-V without its VV10 term, in PySCF, with all electrons in x2c-TZVPPall and diffuse functions. The polarisability is the electronic part alone, from the dipole in small static fields. The check that follows covers only the members that are marked as within it. On 16 measured polarisabilities (of hydrides, halides, three metallocenes and OsO4), ωB97M-V is off by a mean of 0.31 Å³ (3.6%), which passes the limit of 6% that was set beforehand, as do its trends."], "members": [{"member": "TiCpF2 (X = Cp)", "ωB97M-V": 11.9}, {"member": "TiHF2 (X = H)", "ωB97M-V": 5.64}, {"member": "TiMeF2 (X = Me)", "ωB97M-V": 7.22}, {"member": "TiF3 (X = F)", "ωB97M-V": 4.68}, {"member": "TiF2Cl (X = Cl)", "ωB97M-V": 6.83}, {"member": "TiF2(NH2) (X = NH2, amido)", "ωB97M-V": 6.51}, {"member": "TiF2(NMe2) (X = NMe2, dimethylamido)", "ωB97M-V": 10.4}, {"member": "TiF2(OH) (X = OH, hydroxo)", "ωB97M-V": 5.5}]}]}